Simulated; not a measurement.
{"formula": "Cu2Mg2(PO4)2(OH)2·5H2O", "space_group": "C2/c", "property": "band gap and magnetic moments under pressure", "method": {"name": "r²SCAN+rVV10, from cells of slightly less and more volume with the shape and atoms relaxed, at 0 K", "program": "dft", "known_error": "In our tests of r²SCAN on nine mostly stiff crystals without moments, the gap's dE/d ln V was on average 1.0 eV from the measured one and its dE/dP 7 meV per GPa, though a soft crystal's error per GPa can be many times that, and those tests say nothing of a magnet's slopes."}, "notes": ["Its molecules, chains or layers are only weakly bound to one another, so the modulus, and any slope per GPa, is rough.", "The remaining notes are on the crystal's structure and ground state.", "Without a U, the gap in r²SCAN+rVV10 of a compound with moments on an open d shell can be several times too narrow.", "r²SCAN+rVV10 can choose the wrong magnetic order, or give one to a crystal that really has none."], "structure": {"cell": {"a": 22.185, "b": 5.006, "c": 10.439, "beta": 100.1}, "sites": [["Cu", "8f", 0.246, 0.149, 0.3682], ["Mg", "8f", 0.1204, 0.1578, 0.466], ["H", "8f", 0.005, 0.2157, 0.0668], ["H", "8f", 0.0195, 0.4477, 0.3589], ["H", "8f", 0.0368, 0.1894, 0.7681], ["H", "8f", 0.0943, 0.0679, 0.1689], ["H", "8f", 0.1047, 0.3176, 0.0877], ["H", "8f", 0.2297, 0.1046, 0.07], ["P", "8f", 0.1552, 0.3238, 0.7734], ["O", "4e", 0, 0.6994, 0.25], ["O", "8f", 0.0328, 0.2882, 0.4113], ["O", "8f", 0.0865, 0.135, 0.0786], ["O", "8f", 0.1142, 0.1036, 0.813], ["O", "8f", 0.1359, 0.3943, 0.6293], ["O", "8f", 0.1579, 0.4307, 0.3588], ["O", "8f", 0.2135, 0.0543, 0.5224], ["O", "8f", 0.2231, 0.2045, 0.7855]], "relaxed_in": "r²SCAN+rVV10", "starting_structure": "a calculated one from the Materials Project"}, "values": {"gap_slope_with_pressure_meV_per_GPa": 19.8, "gap_slope_with_log_volume_eV": -1.44, "least_direct_gap_slope_with_log_volume_eV": -1.44, "log_moment_slope_with_log_volume": 0.05, "hydrostatic_bulk_modulus_GPa": 72.7}, "ground_state": {"method": "r²SCAN+rVV10", "program": "dft", "energy_above_hull_meV_per_atom": 1, "band_gap_eV": 1.72, "magnetic_order": "antiferromagnetic"}, "notes_on_the_results": {"notes": ["With 2% less and more volume (steps of 0.02 in ln V), and the shape and atoms relaxed, in the same magnetic order, the pressure changes by +1.54 and −1.37 GPa, which is a bulk modulus of 72.7 GPa. Each 1% of volume changes a by 0.45%, b by 0.29% and c by 0.25%, and the angles too.", "The r²SCAN+rVV10 gap changes by +29 meV when squeezed and by −28 meV when stretched, so dE/d ln V is −1.44 eV and dE/dP is 19.8 meV per GPa.", "The gap stays direct, so the least direct gap has nearly the same slope.", "The integral of the spin density's size, which is 0.06 μB per atom, changes by −0.12% when squeezed and by +0.08% when stretched, so d ln m/d ln V is 0.05.", "The remaining notes are on the crystal's structure and ground state.", "The crystal's relaxation began in space group Cc with 66 atoms in the primitive cell, and ended within 0.03 Å of the higher symmetry of space group C2/c."]}, "run_times": {"this_property": ["r²SCAN+rVV10 relaxation in a fixed cell, 7 runs (66 atoms, 80 k-points, spin-polarised): from 3.1 min (5 steps) to 6.2 min (6 steps) on 16 vCPUs, summing to 30 min.", "r²SCAN+rVV10 single point with band energies, 3 runs (66 atoms, 80 k-points, bands at 41 k-points, spin-polarised): 3.3 to 4.7 min each on 16 vCPUs (Intel Xeon), summing to 12 min.", "Together these used 11 vCPU-hours."]}}